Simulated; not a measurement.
{"formula": "V4Cr3Ir", "space_group": "P4/mmm", "property": "optical response and colour of a metal", "method": {"name": "r²SCAN", "program": "dft", "known_error": "In our tests on 21 metals, its reflectance near 633 nm missed the measured one by 4 percentage points in the median, but by 19 to 28 in copper, TiN and AuAl₂, and in an earlier test by 38 in VN."}, "notes": ["The spectrum is that of independent particles, without local fields or spin–orbit coupling. The free electrons' damping isn't calculated, but taken as 0.1 eV. The transitions between bands are smeared by 0.1 eV, and their lifetimes, which would smooth peaks and dips, are left out.", "A reflectance is a flat surface's at normal incidence, and the colour is that of its mirror reflection in daylight. They and ε are means over polarisations. The film is free-standing and has that mean ε, and the sunlight is AM1.5G. The sphere is far smaller than the wavelength, and a value for a range is a mean over photon energy.", "These are the figures of the magnetic order that is given, and can change much with that order. The plasma energy and colour can be far off if the moments are false.", "The lowest plasmon is taken as the first energy at which ε₁ rises through zero with an ε₂ under 2, or under 5 if that zero is sharp. The strongest peak of energy loss can lie far higher. Over 8 eV ε₁ often grazes zero, so the plasmon can be many eV wide, and another zero could have counted. Its energy hasn't been tested against measurement.", "The remaining notes are on the crystal's structure and ground state.", "r²SCAN puts the magnetic metals Cr, Fe and Co too low in energy beside many of their compounds, so one that has been made can seem unstable, most of all where that element is among its competing phases.", "r²SCAN can give a metal moments that are too large, or that the real one lacks, and can choose the wrong order."], "structure": {"cell": {"a": 4.181, "c": 5.925}, "sites": [["V", "4i", 0, 0.5, 0.2438], ["Cr", "1a", 0, 0, 0], ["Cr", "1b", 0, 0, 0.5], ["Cr", "1c", 0.5, 0.5, 0], ["Ir", "1d", 0.5, 0.5, 0.5]], "relaxed_in": "r²SCAN", "starting_structure": "a calculated one from the Alexandria database"}, "values": {"unscreened_plasma_energy_of_free_electrons_eV": 3.92, "polarisation_of_plasmon_and_onset": "none, as they are those of the mean ε", "lowest_plasmon_eV": 10.64, "interband_onset_eV": null, "reflectance_percent": {"450 nm": 61, "550 nm": 58, "633 nm": 56, "650 nm": 56}, "permittivity_at_633_nm": {"ε1": 16, "ε2": 31}, "interband_ε2": {"0.5 eV": 63, "0.75 eV": 38, "1 eV": 32, "1.25 eV": 25, "1.5 eV": 28, "2 eV": 32, "3 eV": 30, "5 eV": 9.4}, "colour_CIELAB": {"L*": 81, "a*": -1, "b*": -2, "C*": 2}, "sunlight_absorbed_by_an_opaque_piece_percent": 41, "daylight_through_a_10_nm_film_percent": 11, "width_of_hyperbolic_range_eV": 0.0, "absorption_of_a_small_sphere_in_water_um2_per_um3": {"400 to 700 nm": 7.1, "700 to 1350 nm": 3.8}, "mean_interband_ε2_from_800_to_2500_nm": 34}, "ground_state": {"method": "r²SCAN", "program": "dft", "energy_above_hull_meV_per_atom": 42, "magnetic_order": "ferrimagnetic"}, "notes_on_the_results": {"notes": ["The free electrons' plasma energy is 3.92 eV (3.9 across c and 4.0 along c). The mean ε₁ first rises through zero at 0.91 eV, but with an ε₂ of 36 that is too damped to count as a plasmon. The lowest zero that is sharp, or has little loss, is the plasmon at 10.64 eV.", "Up to 8 eV, the mean ε₂ of the transitions between bands has a local peak of 37 at 2.4 eV. It is already over 1 at 0.3 eV, the lowest energy that is looked at, so no onset is given. A clear window, in which it stays under 1 just above the plasmon, is looked for only where the plasmon lies under 5 eV.", "The absorption of a small sphere of it in water has no strong, clear peak between 0.5 and 5 eV, but rises to 40 μm² per μm³ by 5 eV. The sphere's plasmon needs ε₁ near −3.5 and a small ε₂.", "From 0.81 eV to 1.00 eV, ε₁ is negative for one polarisation and positive for another, and that is the widest of several such stretches. But to count as hyperbolic it has to be larger in size than ε₂ in both, and no such range is 0.05 eV wide. Within that stretch it comes nearest at 0.87 eV, where ε is −4.3 + 36i across c and 4.0 + 38i along c."]}, "run_times": {"this_property": ["r²SCAN single point with independent-particle optics (8 atoms, 864 k-points, 130 bands, k·p interpolation between the k-points, spin-polarised): 3.2 min on 4 vCPUs (Intel Xeon)."]}}